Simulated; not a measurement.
{"formula": "Ag7Hf6F31", "space_group": "R-3", "property": "refractive index and optical absorption", "method": {"name": "r²SCAN by independent particles, moved to HSE06's gap, without excitons, local fields, phonons or spin–orbit coupling", "program": "dft", "known_error": "In our tests on 54 crystals with direct gaps over 1.2 eV, it missed the refractive index measured below the gap by 3% on average, while Abbe numbers were about a quarter too high, and absorption near the edge was often only half the measured."}, "notes": ["The onsets rest on HSE06's gap, which is too narrow in such halides, and leave out excitons, which lower a real edge and so take back part of that error. In our tests on five, that gap lay from 1.5 eV under the measured edge of absorption to 0.3 above it.", "The remaining notes are on the crystal's structure and ground state.", "r²SCAN puts Cu's and Ag's filled d levels too high, so such a compound's gap is typically 1 to 2 eV too narrow, and can close."], "caution": "Some of these results are doubtful; see the notes after them.", "structure": {"cell": {"a": 13.888, "c": 9.76}, "sites": [["Ag", "3a", 0, 0, 0], ["Ag", "18f", 0.0299, 0.4462, 0.656], ["Hf", "18f", 0.0545, 0.8664, 0.3303], ["F", "3b", 0, 0, 0.5], ["F", "18f", 0.0229, 0.448, 0.9266], ["F", "18f", 0.0364, 0.9113, 0.7151], ["F", "18f", 0.0417, 0.4289, 0.4022], ["F", "18f", 0.0475, 0.2099, 0.4976], ["F", "18f", 0.0547, 0.876, 0.1197]], "relaxed_in": "r²SCAN", "starting_structure": "a calculated one from the Materials Cloud three-dimensional crystals database, as copied in the data set Massive Atomic Diversity"}, "values": {"refractive_index_at_long_wavelengths": 1.65, "electronic_permittivity": 2.73, "refractive_index_at_589_nm": 1.67, "refractive_index_at_589_nm_by_polarisation": {"across c": 1.66, "along c": 1.67}, "birefringence_at_long_wavelengths": 0.007, "birefringence_at_589_nm": 0.008, "abbe_number": 72, "onset_of_direct_absorption_at_1_per_μm_eV": 5.64, "onset_above_band_gap_eV": 0.81, "onset_of_direct_absorption_at_10_per_μm_eV": 7.81, "direct_absorption_at_589_nm_per_μm": 0, "efficiency_of_an_ideal_solar_cell_0.5_μm_thick_by_direct_absorption_percent": 0.0}, "ground_state": {"method": "r²SCAN", "program": "dft", "energy_above_hull_meV_per_atom": 0, "magnetic_order": "none"}, "notes_on_the_results": {"notes": ["Every transition is moved up by 1.59 eV, which makes the least direct gap 4.85 eV, as in HSE06. The band gap in HSE06 is 4.83 eV, and without phonons nothing is absorbed between the two.", "The transition across r²SCAN's least direct gap, at Γ, is forbidden or nearly so: its Kane energy 2|p|²/m is under 0.01 eV. The first transition at that point whose mean Kane energy is 1 eV or more lies 2.95 eV higher.", "Direct absorption that is under 1 per μm, but can still matter in a thick piece, begins at the least direct gap of 4.85 eV.", "Some polarisation reaches 1 per μm at 5.56 eV, and at 5.92 eV all of them do, a spread of 0.36 eV. By axis, it is first reached at 5.56 eV across c and 5.92 eV along c. In between, the strongest absorption falls back to 1.1 per μm, at 5.89 eV.", "Up to 12 eV, the mean ε₂, smoothed by 0.1 eV, has a peak of 1.5 at 8.4 eV.", "Spin–orbit coupling, which is left out, narrows the least direct gap by 0.12 eV, and may move the onsets by as much."]}, "run_times": {"this_property": ["HSE06 single point with band energies (44 atoms, 3×3×3 k-mesh, bands at 3 k-points): 75 s on 32 vCPUs (AMD EPYC).", "r²SCAN single point with independent-particle optics, 2 runs (44 atoms, 28 k-points): 30 s (1 k-point for the optics, 96 empty bands) and 16 min (151 empty bands, k·p interpolation between the k-points) on 16 vCPUs.", "Together these used 5.1 vCPU-hours."]}}